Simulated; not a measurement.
{"formula": "TaNb2Mo", "space_group": "F-43m", "property": "Bader charges", "method": {"name": "r²SCAN, with Bader's analysis of the density", "program": "our DFT code", "known_error": "In our tests on over 100 crystals, our DFT code's and VASP's mean charges of an element differed by 0.01 e in the median, and by about 0.3 e at most, in perchlorates, where our DFT code's match a calculation with all the electrons."}, "notes": ["Sites are numbered by element in the order of the structure's list, and are given only where an element's atoms differ by 0.05 e or more.", "A Bader charge is not an oxidation state: in a salt it's usually smaller, and in an alloy it also counts how the atoms share the space.", "Our own script averages the atoms' charges, and gives any maximum of the density on a bond between two like atoms of a non-metal or metalloid to those atoms.", "Electrons between the atoms, as in an electride, count as an atom's unless the density has a maximum there.", "The values leave out spin–orbit coupling."], "caution": "The crystal's structure or ground state is in some doubt; see the notes after the results.", "values": {"mean_charges_e": {"Ta": 0.14, "Nb": 0.28, "Mo": -0.7}, "charges_of_unlike_sites_e": {"Nb1": 0.4, "Nb2": 0.15}, "mean_basin_volumes_Å3": {"Ta": 17.5, "Nb": 16.3, "Mo": 19.1}}, "structure": {"cell": {"a": 6.514}, "sites": [["Ta", "4a", 0, 0, 0], ["Nb", "4b", 0.5, 0.5, 0.5], ["Nb", "4c", 0.25, 0.25, 0.25], ["Mo", "4d", 0.75, 0.75, 0.75]], "relaxed_in": "r²SCAN", "starting_structure": "a calculated one from the Open Quantum Materials Database"}, "ground_state": {"method": "r²SCAN", "program": "our DFT code", "energy_above_hull_meV_per_atom": 35, "magnetic_order": "none"}, "notes_on_the_results": {"notes": ["The remaining notes are on the crystal's structure and ground state.", "Another structure of this formula, one from Alexandria in space group I4/mmm, lies 12 meV per atom below the crystal."]}, "run_times": {"this_property": ["Our DFT code, r²SCAN single point with Bader charges (4 atoms, 15×15×15 k-mesh): 17 s on 4 vCPUs (AMD EPYC)."]}}